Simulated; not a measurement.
{"case": "Pt in place of Ni at the interface of NiSi(212) on Si(001)", "method": "The results below are calculated by density functional theory, and not measured. Each follows the name of its functional. The learned potential PET-MAD relaxed 229 starting structures. From its lowest, r²SCAN in our DFT code (PAW, 500 eV, Gaussian smearing of 0.1 eV) relaxed 21 to 0.02 eV/Å on a shifted 3×3 k-mesh, and gave the listed sites' values on 6×6. The slab has a dipole correction. Its two ends are held, at the distance that PET-MAD's relaxation or else the clean cell gave, unless r²SCAN's stress across it was over 0.3 GPa and so reset that. HSE06, also in our DFT code, ran on the whole cell at r²SCAN's structures. Its value is its difference from r²SCAN on 4×4, added to r²SCAN's. Taking that on 3×3 instead moves the energies and shifts that are given by up to 0.01 eV. For 3 of HSE06's sites our DFT code warned that a state with a gap or unpaired electrons might lie lower, which wasn't pursued. Band edges are the bulk crystal's in the same functional, placed in the cell by the potential at its atoms. For the lower density, only each region's lowest site, and any undistorted rival of a distorted one, were relaxed again by r²SCAN in a wider cell, with spin where they had it and values on 3×3. The meshes leave a change of under about 0.03 eV between the densities unresolved. A site has spin only where a moment is given. Nothing has spin–orbit coupling.", "check_against_measurements": "This method failed its check against measurements: r²SCAN missed 14 segregation and partition energies at silicides and germanides by 0.46 eV (root mean square), against 0.28 eV for guessing zero, though nearly all of those rest on one study each and about half weren't at equilibrium. Its shifts at the lowest site missed 22 measured changes in the effective barrier, mostly at unknown densities of dopant, by 0.26 eV, against 0.29 eV for guessing no change, and had the right sign for only 11 of the 15 that were 0.1 eV or more. No measurement tested the segregation energy from the semiconductor's interior, which site is lowest, the barriers themselves, or any value in HSE06 or at the lower density.", "numerical_checks": "In 24 cases at contacts, r²SCAN single points in VASP came within 0.08 eV of our DFT code's for one segregation energy each and any shift, and a finer k-mesh moved those by up to 0.04 eV. A longer search found no lower site for that energy but for a form of Se in Si that only a dense sheet can take. A slab thinner by a fifth moved four dopants' energies at one contact by up to 0.07 eV from the semiconductor's interior and 0.13 eV from the metal's.", "limits": "This is one ordered interface at 0 K, with one dopant atom in each cell. It has no steps, dislocations, vacancies, clusters or second phases, which can dominate a real sample, and nothing tests whether so much of the dopant would dissolve.", "interface": "Calculated figures here are r²SCAN's, unless another method is named. NiSi (MnP type, space group Pnma, with a = 5.11, b = 3.35 and c = 5.57 Å before straining) is laid with its (212) face on Si(001), and its [−1 0 1] direction along the semiconductor's [1 −1 0]. The semiconductor has r²SCAN's own lattice, and the contact is strained to fit it, by +2.0% along that direction and +0.2% across it, with a shear strain of 2.2%. That leaves it under a mean tension of 3.0 GPa, which a relaxed film lacks. That stress lowers a dopant's energy inside the contact by about 0.09 eV for each 5 Å³ that it adds, and does the opposite for one that shrinks the crystal. This orientation was picked because it fits a small cell, and needn't be the one in which a real film grows. The Si ends in a plane of 3 Si (a whole one has 4), with 1 bond between those atoms. The next plane has 1 Ni, and the one over it 4 Ni and 4 Si. At the interface, 1 Ni lies off the contact's own sites, and is counted with it. The bonds from the semiconductor to the contact, up to 1.2 times the sum of the covalent radii, are 10 Si–Ni of 2.25 to 2.44 Å and 2 Si–Si of 2.50 to 2.63 Å. The slab has 29 Å of the semiconductor under 17 Å of the contact. The contact's far face is held on the strained crystal's sites, and is bare. Hydrogen closes every bond of the semiconductor's far face. The learned potential PET-MAD searched over where each crystal ends and how the two lie, with single atoms of Ni and Si added or removed, and r²SCAN relaxed 10 of its lowest structures. The lowest of those was taken. Short anneals with that potential then found no lower arrangement of the same atoms. The search may have missed a lower structure, and kept only abrupt ones, so any mixing or further reaction of the two crystals is left out. The structure wasn't compared with a measured one.", "definitions": "The segregation energy is that of the cell with Pt on the lowest site found at the interface, less that with it on the lowest found in one side's interior, both in place of Ni. It is negative where the dopant prefers the interface, which reaches from about 3.4 Å under the boundary to 3.8 Å over it. The boundary is the height at which Si, below, meets NiSi. The energies in sites count from that lowest site at the interface. Every cell is neutral and has one dopant, so in an interior too the dopants form a sheet. Its carriers can pass to the other side, 1 to 2 nm away, so that reference isn't a bulk crystal's at a set Fermi level. The shift is the doped cell's barrier for electrons less the clean cell's, from the electrostatic potential at the deep atoms of each side, so that it includes any band bending in the first 1 to 2 nm. The barrier for holes changes by as much the other way. A barrier lies between the Fermi level and a band edge of bulk Si, and is negative where the Fermi level is in that band. Pt was also tried in place of Si or as an interstitial, with DFT only where the potential put that near the lowest. Sites that replace different atoms are compared at the chemical potentials that the crystals Si and NiSi set.", "warnings": ["In r²SCAN the fit leaves NiSi under a mean tension of 3.0 GPa, which can move a misfitting dopant's energy there by tenths of an eV from a relaxed film's."], "dopant_density_in_1e14_per_cm2": 1.69, "segregation_energy_eV": {"from the interior of NiSi": {"r2SCAN": -0.23, "HSE06": -0.21}}, "electron_barrier_shift_eV": {"r2SCAN": 0.01, "HSE06": 0.01}, "lowest_site_at_the_interface": {"relaxed_in": "r2SCAN", "place": "the second atomic layer of NiSi", "sort": "in place of Ni", "height_over_the_boundary_A": 1.8, "neighbours": "6 Si at 2.36 to 2.55 Å and 3 Ni at 2.71 to 2.83 Å", "replaces_atom": 99}, "barriers_eV": {"r2SCAN": {"clean": {"for electrons": 0.57, "for holes": 0.21}, "doped": {"for electrons": 0.58, "for holes": 0.2}}, "HSE06": {"clean": {"for electrons": 0.75, "for holes": 0.4}, "doped": {"for electrons": 0.76, "for holes": 0.39}}}, "at_a_lower_density_in_r2SCAN": {"dopant_density_in_1e14_per_cm2": 0.56, "segregation_energy_eV": {"from the interior of NiSi": -0.23}, "electron_barrier_shift_eV": 0.0, "neighbours_at_the_interface": "6 Si at 2.38 to 2.55 Å and 3 Ni at 2.70 to 2.83 Å"}, "over_all_sorts_of_site_in_r2SCAN": {"lowest_sort": {"at the interface": "in place of Ni", "inside Si": "in place of Si", "inside NiSi": "in place of Ni"}, "segregation_energy_eV": {"from the interior of Si": -1.9, "from the interior of NiSi": -0.23}, "electron_barrier_shift_eV": 0.01}, "sites": [{"relaxed_in": "r2SCAN", "place": "the interior of Si", "sort": "in place of Si", "height_over_the_boundary_A": -13.6, "neighbours": "4 Si at 2.34 to 2.36 Å", "replaces_atom": 44, "moment_muB": {"r2SCAN": 0.8}, "counts_as_the_interface": false, "energy_eV": {"r2SCAN": 1.9}, "raises_the_upper_ends_levels_against_the_lowers_by_eV": {"r2SCAN": 0.26}}, {"relaxed_in": "r2SCAN", "place": "the second atomic layer of NiSi", "sort": "in place of Ni", "height_over_the_boundary_A": 0.9, "neighbours": "5 Si at 2.42 to 2.49 Å and 3 Ni at 2.55 to 2.83 Å", "replaces_atom": 98, "counts_as_the_interface": true, "energy_eV": {"r2SCAN": 0.18}, "electron_barrier_shift_eV": {"r2SCAN": -0.03}}, {"relaxed_in": "r2SCAN", "place": "the second atomic layer of NiSi", "sort": "in place of Ni", "height_over_the_boundary_A": 1.6, "neighbours": "6 Si at 2.27 to 2.50 Å and 2 Ni at 2.59 to 2.70 Å", "replaces_atom": 96, "counts_as_the_interface": true, "energy_eV": {"r2SCAN": 0.19}, "electron_barrier_shift_eV": {"r2SCAN": 0.02}}, {"relaxed_in": "r2SCAN", "place": "the second atomic layer of NiSi", "sort": "in place of Ni", "height_over_the_boundary_A": 1.8, "neighbours": "6 Si at 2.36 to 2.55 Å and 3 Ni at 2.71 to 2.83 Å", "replaces_atom": 99, "counts_as_the_interface": true, "energy_eV": {"r2SCAN": 0.0, "HSE06": 0.0}, "electron_barrier_shift_eV": {"r2SCAN": 0.01, "HSE06": 0.01}}, {"relaxed_in": "r2SCAN", "place": "the third atomic layer of NiSi", "sort": "in place of Ni", "height_over_the_boundary_A": 2.3, "neighbours": "6 Si at 2.36 to 2.51 Å and 2 Ni at 2.72 to 2.73 Å", "replaces_atom": 105, "counts_as_the_interface": true, "energy_eV": {"r2SCAN": 0.11, "HSE06": 0.09}, "electron_barrier_shift_eV": {"r2SCAN": 0.03, "HSE06": 0.04}}, {"relaxed_in": "r2SCAN", "place": "the interior of NiSi", "sort": "in place of Ni", "height_over_the_boundary_A": 7.6, "neighbours": "6 Si at 2.37 to 2.55 Å and 4 Ni at 2.71 to 2.76 Å", "replaces_atom": 131, "counts_as_the_interface": false, "energy_eV": {"r2SCAN": 0.23, "HSE06": 0.21}}, {"relaxed_in": "r2SCAN", "place": "the interior of NiSi", "sort": "in place of Ni", "height_over_the_boundary_A": 10.1, "neighbours": "6 Si at 2.38 to 2.53 Å and 4 Ni at 2.71 to 2.79 Å", "replaces_atom": 140, "counts_as_the_interface": false, "energy_eV": {"r2SCAN": 0.23}}], "change_in_an_electrons_potential_energy": {"about": "In r²SCAN, with the dopant on that lowest site: the median over the other atoms in slices of 4 Å, against the deep atoms of Si.", "height_over_the_boundary_A": [-29, -26, -22, -18, -14, -10, -5, -2, 2, 6, 10, 14, 16], "eV": [0.0, 0.0, 0.0, 0.0, 0.0, 0.0, 0.0, 0.0, -0.04, -0.01, -0.01, 0.0, 0.0]}, "structures": {"about": "Cartesian positions in Å, both relaxed in r²SCAN. The doped one has the lowest site at the interface, and began from PET-MAD's relaxed structure. Atoms count from 1.", "cell": [[-7.6993, 0.0, 0.0], [-3.8496, -7.6993, 0.0], [0.0, 0.0, 59.5363]], "boundary_z": 36.39, "held_atoms": [1, 2, 9, 10, 17, 18, 25, 26, 33, 34, 35, 36, 37, 38, 39, 40, 161, 164, 165, 166, 169, 170, 171, 172, 173, 174, 175, 176], "clean": ["Si -7.377 -7.694 7.873", "Si -7.724 -5.769 9.159", "Si -1.946 -1.920 10.518", "Si -5.757 -7.696 11.877", "Si -7.681 -3.847 13.237", "Si -7.682 -1.923 14.598", "Si -5.757 -5.773 15.958", "Si -5.755 -3.849 17.320", "Si -11.227 -7.695 7.873", "Si -3.875 -5.770 9.158", "Si -5.796 -1.920 10.518", "Si -9.607 -7.695 11.877", "Si -3.832 -3.847 13.237", "Si -3.833 -1.923 14.598", "Si -9.607 -5.773 15.959", "Si -9.605 -3.849 17.320", "Si -3.527 -3.844 7.874", "Si -3.876 -1.919 9.159", "Si -9.645 -5.771 10.518", "Si -9.607 -3.846 11.877", "Si -7.681 -7.697 13.238", "Si -7.682 -5.772 14.598", "Si -1.907 -1.924 15.959", "Si -5.755 -7.698 17.319", "Si -7.377 -3.844 7.873", "Si -7.725 -1.919 9.159", "Si -5.795 -5.770 10.518", "Si -5.757 -3.846 11.877", "Si -11.531 -7.697 13.238", "Si -3.833 -5.772 14.598", "Si -5.757 -1.924 15.959", "Si -9.605 -7.698 17.319", "H -5.904 -7.695 7.668", "H -7.946 -7.692 6.501", "H -9.753 -7.694 7.671", "H -4.094 -7.695 6.500", "H -4.093 -3.845 6.500", "H -2.054 -3.844 7.674", "H -5.904 -3.844 7.670", "H -7.947 -3.843 6.502", "Si -11.530 -7.699 18.680", "Si -3.829 -5.776 20.042", "Si -5.753 -1.924 21.401", "Si -9.601 -7.703 22.767", "Si -3.828 -3.851 24.120", "Si -3.823 -1.931 25.486", "Si -9.600 -5.771 26.834", "Si -9.601 -3.866 28.220", "Si -7.690 -7.689 29.552", "Si -7.680 -7.699 18.680", "Si -7.679 -5.776 20.042", "Si -1.903 -1.926 21.402", "Si -5.751 -7.702 22.764", "Si -7.676 -3.851 24.122", "Si -7.679 -1.932 25.491", "Si -5.747 -5.774 26.849", "Si -5.742 -3.851 28.215", "Si -11.513 -7.702 29.552", "Si -7.680 -3.850 18.682", "Si -7.678 -1.925 20.040", "Si -5.753 -5.776 21.403", "Si -5.752 -3.849 22.760", "Si -11.527 -7.705 24.128", "Si -3.828 -5.774 25.480", "Si -5.748 -1.931 26.844", "Si -9.601 -7.695 28.184", "Si -3.824 -3.864 29.592", "Si -3.830 -3.850 18.681", "Si -3.828 -1.925 20.041", "Si -9.603 -5.778 21.404", "Si -9.601 -3.852 22.761", "Si -7.674 -7.702 24.127", "Si -7.671 -5.774 25.483", "Si -1.904 -1.935 26.858", "Si -5.752 -7.701 28.208", "Si -7.667 -3.858 29.573", "Si -7.673 -5.781 30.939", "Si -1.893 -1.842 32.259", "Si -1.921 -0.033 33.807", "Si -7.725 -3.847 34.862", "Si -7.108 -1.966 36.238", "Si -3.838 -5.808 30.947", "Si -5.738 -1.946 32.276", "Si -5.728 -0.011 33.618", "Si -3.830 -3.608 34.994", "Si -3.823 -1.906 30.912", "Si -9.602 -5.762 32.290", "Si -1.951 -3.760 33.565", "Si -3.908 -0.290 35.123", "Si -8.212 -5.750 36.138", "Si -7.661 -1.921 30.914", "Si -5.762 -5.854 32.329", "Si -5.729 -3.911 33.626", "Si -11.432 -7.674 35.041", "Si -10.569 -6.046 36.576", "Ni -6.897 -5.367 38.033", "Ni -3.077 -3.878 37.142", "Ni -7.942 -7.591 37.491", "Ni -8.204 -1.398 38.311", "Si -5.873 -1.203 38.273", "Si -8.507 -3.631 37.724", "Si -5.280 -4.060 37.338", "Si -2.670 -1.709 37.620", "Ni -2.820 -0.669 39.616", "Ni -10.648 -6.893 38.771", "Ni -4.331 -2.768 39.102", "Ni -8.155 -4.220 39.983", "Si -5.847 -4.345 39.821", "Si -8.397 -6.486 39.433", "Si -5.206 -6.786 38.836", "Si -2.708 -4.663 39.238", "Ni -2.733 -3.526 41.203", "Ni -6.566 -2.107 40.350", "Ni -4.191 -5.724 40.759", "Ni -8.012 -7.115 41.625", "Si -5.729 -7.259 41.431", "Si -4.363 -1.663 41.088", "Si -1.151 -1.999 40.525", "Si -10.225 -7.557 40.921", "Ni -6.477 -4.987 41.985", "Ni -7.895 -0.906 42.393", "Si -8.768 -4.878 42.161", "Si -6.260 -2.751 42.542", "Ni -4.678 -2.037 36.473", "Ni -10.320 -6.427 42.876", "Ni -4.034 -2.349 43.256", "Si -1.755 -2.447 43.057", "Si -4.245 -4.582 42.702", "Ni -6.358 -1.612 44.496", "Ni -2.521 -0.196 43.626", "Ni -7.794 -3.798 44.019", "Ni -3.928 -5.229 44.879", "Si -9.342 -5.340 44.708", "Si -4.144 -7.473 44.362", "Si -4.798 -0.085 43.807", "Si -6.154 -5.657 44.156", "Ni -6.238 -4.529 46.114", "Ni -2.401 -3.083 45.249", "Ni -7.674 -6.712 45.652", "Ni -7.664 -0.444 46.541", "Si -5.388 -0.549 46.372", "Si -7.871 -2.681 45.988", "Si -4.686 -2.970 45.441", "Si -2.190 -0.852 45.811", "Ni -6.103 -7.425 47.774", "Ni -9.992 -5.993 46.878", "Ni -3.708 -1.890 47.295", "Ni -7.546 -3.368 48.157", "Si -5.256 -3.448 47.947", "Si -7.769 -5.586 47.597", "Si -4.566 -5.883 47.070", "Si -2.070 -3.748 47.424", "Ni -2.148 -2.631 49.382", "Ni -6.016 -1.234 48.583", "Ni -3.585 -4.796 48.889", "Ni -7.429 -6.209 49.739", "Si -5.136 -6.325 49.672", "Si -3.794 -0.761 49.282", "Si -0.596 -1.090 48.730", "Si -9.651 -6.663 49.068", "Ni -9.743 -5.500 51.006", "Ni -5.883 -4.088 50.078", "Ni -11.156 -7.694 50.548", "Ni -3.463 -1.415 51.402", "Si -1.179 -1.526 51.226", "Si -3.678 -3.651 50.865", "Si -8.166 -3.949 50.406", "Si -5.636 -1.890 50.810", "Ni -5.782 -0.709 52.641", "Ni -5.796 -6.973 51.775", "Ni -7.215 -2.888 52.171", "Ni -3.351 -4.323 53.036", "Si -8.767 -4.435 52.861", "Si -3.566 -6.560 52.499", "Si -8.080 -6.862 51.951", "Si -5.581 -4.737 52.312"], "doped": ["Si -7.377 -7.694 7.775", "Si -7.724 -5.769 9.061", "Si -1.945 -1.920 10.421", "Si -5.753 -7.694 11.782", "Si -7.677 -3.845 13.143", "Si -7.675 -1.921 14.504", "Si -5.750 -5.770 15.866", "Si -5.746 -3.846 17.229", "Si -11.227 -7.695 7.775", "Si -3.875 -5.770 9.061", "Si -5.795 -1.919 10.422", "Si -9.603 -7.694 11.782", "Si -3.827 -3.845 13.143", "Si -3.826 -1.921 14.505", "Si -9.599 -5.770 15.866", "Si -9.595 -3.846 17.229", "Si -3.527 -3.844 7.776", "Si -3.876 -1.919 9.061", "Si -9.644 -5.770 10.421", "Si -9.603 -3.845 11.781", "Si -7.677 -7.695 13.143", "Si -7.676 -5.770 14.504", "Si -1.900 -1.921 15.866", "Si -5.746 -7.695 17.227", "Si -7.377 -3.844 7.776", "Si -7.725 -1.919 9.061", "Si -5.794 -5.770 10.422", "Si -5.753 -3.845 11.781", "Si -11.526 -7.695 13.143", "Si -3.826 -5.770 14.504", "Si -5.750 -1.921 15.867", "Si -9.595 -7.695 17.228", "H -5.904 -7.695 7.571", "H -7.946 -7.692 6.403", "H -9.753 -7.694 7.574", "H -4.094 -7.695 6.402", "H -4.093 -3.845 6.403", "H -2.054 -3.844 7.576", "H -5.904 -3.844 7.573", "H -7.947 -3.843 6.404", "Si -11.519 -7.695 18.589", "Si -3.816 -5.771 19.952", "Si -5.739 -1.920 21.313", "Si -9.585 -7.697 22.680", "Si -3.811 -3.846 24.033", "Si -3.803 -1.925 25.399", "Si -9.580 -5.766 26.751", "Si -9.577 -3.860 28.137", "Si -7.666 -7.684 29.469", "Si -7.669 -7.696 18.589", "Si -7.666 -5.772 19.953", "Si -1.889 -1.921 21.313", "Si -5.735 -7.697 22.676", "Si -7.659 -3.846 24.036", "Si -7.660 -1.926 25.405", "Si -5.727 -5.768 26.766", "Si -5.717 -3.841 28.130", "Si -11.492 -7.701 29.471", "Si -7.669 -3.846 18.591", "Si -7.665 -1.920 19.951", "Si -5.739 -5.771 21.314", "Si -5.737 -3.844 22.673", "Si -11.511 -7.699 24.042", "Si -3.809 -5.768 25.396", "Si -5.727 -1.925 26.757", "Si -9.579 -7.691 28.102", "Si -3.799 -3.858 29.509", "Si -3.819 -3.846 18.591", "Si -3.816 -1.921 19.952", "Si -9.589 -5.773 21.315", "Si -9.585 -3.847 22.674", "Si -7.656 -7.696 24.040", "Si -7.651 -5.769 25.399", "Si -1.884 -1.930 26.772", "Si -5.729 -7.696 28.124", "Si -7.641 -3.847 29.490", "Si -7.642 -5.770 30.849", "Si -1.870 -1.838 32.193", "Si -1.887 -0.023 33.741", "Si -7.702 -3.834 34.768", "Si -7.065 -1.951 36.082", "Si -3.813 -5.806 30.863", "Si -5.705 -1.943 32.197", "Si -5.678 0.006 33.518", "Si -3.810 -3.646 34.944", "Si -3.793 -1.900 30.831", "Si -9.570 -5.749 32.194", "Si -1.939 -3.764 33.492", "Si -3.884 -0.273 35.058", "Si -8.149 -5.721 36.070", "Si -7.637 -1.916 30.842", "Si -5.736 -5.852 32.248", "Si -5.700 -3.911 33.547", "Si -11.374 -7.648 34.937", "Si -10.509 -6.051 36.512", "Ni -6.915 -5.375 38.020", "Ni -3.127 -3.905 37.111", "Ni -8.064 -7.557 37.427", "Pt -8.261 -1.374 38.193", "Si -5.836 -1.228 38.244", "Si -8.571 -3.735 37.734", "Si -5.323 -4.044 37.323", "Si -2.815 -1.689 37.552", "Ni -2.855 -0.654 39.589", "Ni -10.624 -6.871 38.740", "Ni -4.348 -2.796 39.098", "Ni -8.174 -4.252 40.003", "Si -5.877 -4.344 39.822", "Si -8.402 -6.499 39.423", "Si -5.210 -6.738 38.843", "Si -2.732 -4.650 39.230", "Ni -2.745 -3.535 41.207", "Ni -6.575 -2.107 40.347", "Ni -4.200 -5.722 40.749", "Ni -8.015 -7.122 41.612", "Si -5.736 -7.261 41.419", "Si -4.368 -1.670 41.076", "Si -1.172 -2.010 40.553", "Si -10.233 -7.552 40.909", "Ni -6.487 -4.996 41.990", "Ni -7.907 -0.905 42.385", "Si -8.779 -4.886 42.174", "Si -6.272 -2.754 42.534", "Ni -4.707 -2.046 36.372", "Ni -10.333 -6.431 42.869", "Ni -4.047 -2.349 43.250", "Si -1.768 -2.446 43.067", "Si -4.259 -4.586 42.703", "Ni -6.366 -1.614 44.490", "Ni -2.529 -0.194 43.621", "Ni -7.804 -3.799 44.018", "Ni -3.936 -5.231 44.880", "Si -9.352 -5.344 44.705", "Si -4.154 -7.475 44.357", "Si -4.807 -0.086 43.798", "Si -6.160 -5.658 44.159", "Ni -6.245 -4.530 46.114", "Ni -2.410 -3.087 45.251", "Ni -7.683 -6.715 45.648", "Ni -7.671 -0.445 46.536", "Si -5.396 -0.551 46.369", "Si -7.877 -2.684 45.989", "Si -4.694 -2.973 45.437", "Si -2.198 -0.853 45.807", "Ni -6.108 -7.427 47.771", "Ni -9.997 -5.996 46.877", "Ni -3.715 -1.891 47.292", "Ni -7.551 -3.371 48.158", "Si -5.261 -3.449 47.946", "Si -7.774 -5.590 47.595", "Si -4.572 -5.884 47.071", "Si -2.075 -3.750 47.425", "Ni -2.150 -2.630 49.382", "Ni -6.020 -1.236 48.582", "Ni -3.589 -4.796 48.889", "Ni -7.432 -6.208 49.737", "Si -5.140 -6.325 49.671", "Si -3.796 -0.761 49.281", "Si -0.598 -1.089 48.728", "Si -9.654 -6.663 49.068", "Ni -9.743 -5.500 51.006", "Ni -5.886 -4.087 50.079", "Ni -11.158 -7.694 50.547", "Ni -3.463 -1.415 51.402", "Si -1.179 -1.526 51.226", "Si -3.678 -3.651 50.865", "Si -8.168 -3.948 50.406", "Si -5.637 -1.889 50.811", "Ni -5.782 -0.709 52.641", "Ni -5.796 -6.973 51.775", "Ni -7.215 -2.888 52.171", "Ni -3.351 -4.323 53.036", "Si -8.767 -4.435 52.861", "Si -3.566 -6.560 52.499", "Si -8.080 -6.862 51.951", "Si -5.581 -4.737 52.312"]}, "run_times": ["r²SCAN relaxation in our DFT code, 22 runs (176 to 177 atoms): 235 to 590 s each on 16 vCPUs (AMD EPYC).", "search of the dopant's sites with the learned potential PET-MAD (176 atoms): 490 s on 16 vCPUs (Intel Xeon).", "r²SCAN single point in our DFT code, 18 runs (2 to 176 atoms): 3 to 1,029 s each on 16 vCPUs (AMD EPYC).", "run in our DFT code that needed a larger machine (176 atoms): 1,070 s on 16 vCPUs (AMD EPYC).", "r²SCAN relaxation in our DFT code (176 atoms): 626 s on 32 vCPUs (AMD EPYC).", "run in our DFT code that needed a larger machine, 4 runs (176 to 528 atoms): 556 to 1,076 s each on 32 vCPUs (AMD EPYC).", "r²SCAN single point in our DFT code, 4 runs (176 to 528 atoms): 433 to 1,179 s each on 60 vCPUs (Intel Xeon).", "HSE06 single point in our DFT code, 4 runs (176 atoms): 577 to 1,401 s each on 60 vCPUs (AMD EPYC, Intel Xeon).", "HSE06 single point in our DFT code, 4 runs (176 atoms): 470 to 529 s each on 32 vCPUs (AMD EPYC).", "r²SCAN relaxation in our DFT code, 3 runs (528 atoms): 561 to 1,041 s each on 60 vCPUs (Intel Xeon).", "r²SCAN band edges of a bulk crystal in our DFT code, 2 runs (2 atoms): 5 s each on 16 vCPUs (AMD EPYC).", "HSE06 band edges of a bulk crystal in our DFT code (2 atoms): 7 s on 16 vCPUs (AMD EPYC)."]}